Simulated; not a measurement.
{"material": "CuS on 6H-SiC(0001)", "family": "contacts to silicon carbide", "design": {"semiconductor": "6H-SiC", "face": "(0001)", "contact": "CuS"}, "name": "CuS on 6H-SiC(0001)", "semiconductor": "6H-SiC", "semiconductor_face": "(0001)", "contact": "CuS", "contact_structure": "relaxed from COD 9009723", "contact_space_group": "P6_3/mmc", "spin": "none, so any magnetic order is left out", "terminating_element": null, "segregated_element": null, "method": "Periodic cells of alternating semiconductor and contact, each with two interfaces and its own orientation of the contact, which takes the strain. The learned potential PET-MAD chose each cell's endings and arrangement. Our DFT code then relaxed all but the semiconductor's middle in r²SCAN (PAW, 480 eV). A barrier joins r²SCAN's Fermi level to the bulk's HSE06 band edges through the electrostatic potential in that middle, with spin–orbit coupling in the valence edge. It is the named face's, and the interface energy is the mean of that face's and the opposite one's. The interface energy is against the bulk semiconductor and the strained contact, whose strain energy is the learned potential's, at the chemical potentials given, which are in the middle of any range that is left free, and against the pure element for any added atoms. That with no reservoir has each cell at the potentials that favour it least, of those that the two crystals allow. A relaxation has settled once its forces are under 0.12 eV/Å and the next step promises under 0.03 eV, or once they are under 0.35 eV/Å and two steps have gained under 0.03 eV.", "check_against_measurements": {"summary": "This method failed its comparison with measurements on such contacts. Against 8 published barriers of cleanly laid or reacted contacts on bare 6H-SiC, it was 0.39 eV off (root mean square), and 0.18 eV too high on average. Seven more, on oxygen-covered 3C-SiC, were 0.71 eV too low. Over all 15, the difference between two contacts was 0.51 eV off, which is worse than the 0.41 eV of predicting none, and had the right sign in only 12 of 23 pairs that differ by 0.2 eV or more. Most compounds, and interface energies, are unchecked. The calculated gaps are 0.11 to 0.14 eV under the measured ones in Hara's thesis (Kyoto University). So these values are this method's, and aren't known to be a real contact's.", "properties": {}}, "notes": ["with one cell, the barrier is that of the arrangement found, and another search could give a different one", "on this polar face the barrier is rough, as the potential's slope in the semiconductor's middle is followed in a straight line to the face", "every interface is clean and at 0 K; the search lets the outer 3 to 4 Å of each crystal mix, which for a reactive metal can take up most or all of the contact, as that may be only 11 Å thick", "the search is short and can miss the lowest arrangement, and the barriers have no image lowering or band bending", "the k-mesh is shifted to leave out the zone's centre, so states at a band's very edge aren't sampled; a negative barrier means that the Fermi level lies in the band, and its size is rough", "VASP supplied the band edges' small steps from the k-mesh to the true extrema, and the spin–orbit shift", "the search could add or remove outer atoms, so the element that meets the contact needn't be the one that usually ends this face"], "electron_barrier_eV": 0.92, "hole_barrier_eV": 1.98, "hse06_band_gap_eV": 2.91, "interface_energy_J_per_m2": 1.69, "interface_energy_with_no_reservoir_J_per_m2": 1.91, "values_are": "means over the cells", "cells_without_a_result": 0, "barrier_standard_error_eV": 0.27, "barrier_standard_error_is": "from the 0.27 eV by which such a contact's cells usually scatter", "chemical_potentials_against_the_elements_eV": {"Si": -0.36, "C": -0.36, "Cu": -0.28, "S": -0.28}, "cells": [{"contact_face": "(0001)", "contact_strains_percent": [-5.8, -5.8], "area_angstrom2": 32.8, "formula": "C32Cu16S18Si33", "electron_barrier_eV": 0.92, "hole_barrier_eV": 1.98, "interface_energy_J_per_m2": 1.69, "rough_electron_barrier_at_the_opposite_face_eV": 2.5, "k_mesh": [6, 6, 1], "largest_force_eV_per_angstrom": 0.117, "relaxation_settled": true, "thickest_mixed_layer_angstrom": 0.1, "contact_atoms": 34, "contact_atoms_over_3.6_angstrom_from_the_semiconductors": 24, "structure_from_the_learned_potential": {"lattice_angstrom": [[6.153, 0.0, 0.0], [-3.077, 5.329, 0.0], [0.565, -0.299, 38.973]], "species": ["S", "S", "S", "S", "S", "Si", "Cu", "Cu", "S", "C", "C", "C", "C", "Si", "Si", "Si", "Si", "C", "C", "C", "C", "Si", "Si", "Si", "Si", "C", "C", "C", "C", "Si", "Si", "Si", "Si", "C", "C", "C", "C", "Si", "Si", "Si", "Si", "C", "C", "C", "C", "Si", "Si", "Si", "Si", "C", "C", "C", "C", "Si", "Si", "Si", "Si", "C", "C", "C", "C", "Si", "Si", "Si", "Si", "C", "C", "C", "C", "Si", "Si", "Si", "Si", "S", "Cu", "S", "Cu", "S", "Cu", "Cu", "Cu", "S", "S", "Cu", "Cu", "Cu", "S", "S", "S", "S", "S", "S", "S", "Cu", "Cu", "Cu", "Cu", "Cu", "Cu"], "cartesian_positions_angstrom": [[-0.649, 2.45, -14.267], [2.568, 3.977, -14.179], [-0.58, 5.725, -14.105], [1.284, 2.5, -11.137], [4.515, 0.79, -10.745], [0.185, 1.294, -9.767], [2.916, 1.968, -9.732], [1.546, 4.122, -9.695], [-1.758, 4.678, -9.667], [0.018, 1.738, -7.926], [-1.56, 4.467, -7.845], [3.089, 1.781, -7.82], [1.532, 4.437, -7.786], [1.555, 2.662, -7.28], [4.616, 2.644, -7.311], [3.097, 0.019, -7.273], [3.034, 5.313, -7.198], [-0.004, 0.004, -5.312], [4.626, 2.67, -5.37], [3.066, 0.002, -5.344], [1.528, 2.658, -5.338], [1.524, 4.436, -4.734], [3.074, 1.778, -4.747], [-1.534, 4.441, -4.73], [0.001, 1.783, -4.726], [1.538, 4.441, -2.831], [3.077, 1.776, -2.831], [-1.538, 4.441, -2.831], [0.0, 1.776, -2.831], [0.0, 3.553, -2.204], [1.538, 0.888, -2.204], [3.077, 3.553, -2.204], [4.615, 0.888, -2.204], [0.0, 3.553, -0.317], [1.538, 0.888, -0.317], [3.077, 3.553, -0.317], [4.615, 0.888, -0.317], [0.0, 0.0, 0.314], [4.615, 2.664, 0.314], [3.077, 0.0, 0.314], [1.538, 2.664, 0.314], [0.0, 0.0, 2.206], [4.615, 2.664, 2.206], [3.077, 0.0, 2.206], [1.538, 2.664, 2.206], [0.0, 3.553, 2.831], [1.538, 0.888, 2.831], [3.077, 3.553, 2.831], [4.615, 0.888, 2.831], [0.002, 3.554, 4.726], [1.536, 0.886, 4.725], [3.078, 3.551, 4.72], [4.617, 0.889, 4.729], [1.544, 4.439, 5.343], [3.073, 1.776, 5.342], [-1.54, 4.438, 5.342], [0.002, 1.779, 5.351], [1.557, 4.442, 7.238], [3.067, 1.771, 7.239], [-1.543, 4.438, 7.236], [0.001, 1.788, 7.257], [0.011, 5.314, 7.84], [4.598, 2.66, 7.855], [0.007, 0.011, 7.871], [1.545, 2.676, 7.88], [0.026, 5.288, 9.716], [4.568, 2.646, 9.773], [1.554, 2.687, 9.816], [0.026, 0.046, 9.797], [-1.523, 4.441, 10.337], [3.048, 1.702, 10.368], [1.576, 4.474, 10.486], [-0.012, 1.838, 10.376], [2.836, 1.15, 12.515], [-1.12, 4.34, 12.607], [-0.197, 2.214, 12.535], [4.886, 0.025, 12.654], [3.315, 4.458, 14.202], [1.66, 3.012, 13.489], [4.102, 2.266, 14.264], [-2.092, 5.758, 15.908], [0.224, 2.632, 15.845], [3.318, 0.794, 15.808], [1.105, 2.08, 17.954], [-1.434, 3.57, 17.024], [1.7, 4.348, 15.822], [3.314, 1.946, 17.52], [0.932, 3.758, 19.493], [-2.095, 5.077, 18.48], [-4.095, 5.393, 18.773], [4.136, 1.882, 21.281], [1.022, 3.623, 21.6], [-1.95, 5.314, 21.803], [0.176, 5.64, 22.5], [-0.116, 1.735, 22.43], [3.062, 3.478, 22.409], [2.02, 1.901, 24.393], [-1.083, 3.88, 23.701], [2.103, 5.542, 24.814]]}, "structure_relaxed_in_r2scan": {"lattice_angstrom": [[6.153, 0.0, 0.0], [-3.077, 5.329, 0.0], [0.569, -0.3, 38.705]], "species": ["S", "S", "S", "S", "S", "Si", "Cu", "Cu", "S", "C", "C", "C", "C", "Si", "Si", "Si", "Si", "C", "C", "C", "C", "Si", "Si", "Si", "Si", "C", "C", "C", "C", "Si", "Si", "Si", "Si", "C", "C", "C", "C", "Si", "Si", "Si", "Si", "C", "C", "C", "C", "Si", "Si", "Si", "Si", "C", "C", "C", "C", "Si", "Si", "Si", "Si", "C", "C", "C", "C", "Si", "Si", "Si", "Si", "C", "C", "C", "C", "Si", "Si", "Si", "Si", "S", "Cu", "S", "Cu", "S", "Cu", "Cu", "Cu", "S", "S", "Cu", "Cu", "Cu", "S", "S", "S", "S", "S", "S", "S", "Cu", "Cu", "Cu", "Cu", "Cu", "Cu"], "cartesian_positions_angstrom": [[-0.707, 2.416, -14.157], [2.384, 4.142, -13.978], [-0.499, 5.968, -14.02], [1.262, 2.501, -11.102], [4.532, 0.815, -10.819], [0.202, 1.239, -9.73], [3.012, 2.066, -9.772], [1.637, 4.191, -9.724], [-1.753, 4.638, -9.662], [0.008, 1.717, -7.931], [-1.562, 4.453, -7.846], [3.077, 1.775, -7.828], [1.527, 4.411, -7.782], [1.548, 2.645, -7.253], [4.609, 2.632, -7.3], [3.094, 0.007, -7.279], [3.03, 5.289, -7.185], [-0.004, -0.006, -5.313], [4.628, 2.664, -5.372], [3.073, -0.003, -5.349], [1.524, 2.643, -5.338], [1.526, 4.425, -4.728], [3.076, 1.772, -4.739], [-1.532, 4.436, -4.728], [-0.001, 1.773, -4.718], [1.538, 4.441, -2.831], [3.077, 1.776, -2.831], [-1.538, 4.441, -2.831], [0.0, 1.776, -2.831], [0.0, 3.553, -2.204], [1.538, 0.888, -2.204], [3.077, 3.553, -2.204], [4.615, 0.888, -2.204], [0.0, 3.553, -0.317], [1.538, 0.888, -0.317], [3.077, 3.553, -0.317], [4.615, 0.888, -0.317], [0.0, 0.0, 0.314], [4.615, 2.664, 0.314], [3.077, 0.0, 0.314], [1.538, 2.664, 0.314], [0.0, 0.0, 2.206], [4.615, 2.664, 2.206], [3.077, 0.0, 2.206], [1.538, 2.664, 2.206], [0.0, 3.553, 2.831], [1.538, 0.888, 2.831], [3.077, 3.553, 2.831], [4.615, 0.888, 2.831], [0.007, 3.556, 4.724], [1.54, 0.886, 4.724], [3.082, 3.549, 4.718], [4.621, 0.889, 4.727], [1.552, 4.439, 5.341], [3.078, 1.774, 5.339], [-1.536, 4.438, 5.34], [0.006, 1.782, 5.345], [1.567, 4.44, 7.232], [3.077, 1.767, 7.233], [-1.532, 4.434, 7.232], [0.01, 1.791, 7.245], [0.022, 5.307, 7.84], [4.606, 2.658, 7.852], [0.02, 0.015, 7.864], [1.555, 2.675, 7.875], [0.039, 5.284, 9.71], [4.582, 2.649, 9.764], [1.565, 2.689, 9.803], [0.042, 0.051, 9.776], [-1.51, 4.444, 10.352], [3.06, 1.7, 10.34], [1.598, 4.484, 10.486], [-0.001, 1.837, 10.36], [2.87, 1.159, 12.488], [-1.205, 4.374, 12.635], [-0.186, 2.282, 12.538], [4.906, 0.028, 12.678], [3.299, 4.47, 14.298], [1.799, 2.998, 13.308], [4.317, 2.356, 14.41], [-2.15, 5.733, 16.032], [0.062, 2.592, 15.893], [3.215, 0.848, 15.758], [1.037, 2.03, 17.963], [-1.469, 3.549, 17.192], [1.394, 4.314, 15.491], [3.249, 1.898, 17.534], [0.947, 3.604, 19.563], [-2.161, 5.122, 18.526], [-4.243, 5.211, 18.784], [4.061, 1.943, 21.15], [1.016, 3.621, 21.69], [-1.999, 5.334, 21.925], [0.169, 5.66, 22.372], [-0.21, 1.768, 22.309], [3.094, 3.428, 22.467], [1.901, 2.019, 25.306], [-1.136, 4.002, 23.934], [2.089, 5.69, 25.563]]}}], "notes_on_the_results": {"notes": ["the search could add or remove atoms at the chemical potentials given, as if from a reservoir, and the interface energy includes what that gained; had the two crystals been their only source, with pure elements left over, the same cells would give 1.91 J/m², or less if those elements reacted in turn"]}, "run_times": ["structure search with the learned potential PET-MAD (99 atoms): 691 s on 16 vCPUs (AMD EPYC).", "r²SCAN relaxation in our DFT code (99 atoms): 355 s on 16 vCPUs (Intel Xeon).", "r²SCAN single point in our DFT code (99 atoms): 231 s on 16 vCPUs (AMD EPYC)."]}